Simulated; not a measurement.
{"formula": "Y4Rh7Sn6", "space_group": "Im-3m", "property": "phonon-limited electrical resistivity", "method": {"name": "Harmonic phonons and their coupling to the electrons by linear response in PBEsol, with spin–orbit coupling, and then the Boltzmann equation, whose result our own script scales to the converged plasma energy", "program": "dft", "known_error": "In our tests on 16 heavy metals it gave 0.6 to 1.3 times the measured resistivities, and typically 0.85 times."}, "notes": ["The mesh of phonons stands for a supercell 15 Å wide. The electrons' smearing of 0.4 eV, with which the phonons were calculated, can hide a weak charge-density wave. For the sums over the Fermi surface, the phonons and their coupling were interpolated onto a much denser mesh.", "The wire is a square one along an edge of the cubic cell, whose walls scatter every electron diffusely. Wires in other directions may differ: in our two tests on cubic metals, they gave up to 7% more in NiAl, and about twice as much in ReO₃.", "In our tests on 19 superconductors, which were without spin–orbit coupling, λ in PBEsol missed the value inferred from experiment by a factor of 1.4 on average.", "It's in PBEsol since we don't run r²SCAN's linear response with spin–orbit coupling."], "caution": "Some of these results are doubtful; see the notes after them.", "values": {"resistivity_300K_microohm_cm": 40, "resistivity_rise_300K_percent_per_K": 0.35, "resistivity_77K_microohm_cm": 7.1, "resistivity_of_8nm_wire_along_best_of_three_axes_300K_microohm_cm": 62, "current_weighted_mean_free_path_300K_nm": 6.8, "drude_lifetime_300K_fs": 16, "electronic_thermal_conductivity_by_wiedemann_franz_300K_W_per_m_K": 18, "plasma_energy_eV": 2.8, "root_mean_square_fermi_speed_1e6_m_per_s": 0.32, "states_of_both_spins_at_fermi_level_per_eV_per_atom": 0.55, "electron_phonon_coupling_lambda": 0.33, "transport_electron_phonon_coupling": 0.33, "phonon_energy_below_which_half_of_the_transport_coupling_lies_meV": 14, "phonon_energy_below_which_half_of_the_resistivity_at_77K_lies_meV": 12}, "structure": {"cell": {"a": 8.736}, "sites": [["Y", "8c", 0.25, 0.25, 0.25], ["Rh", "2a", 0, 0, 0], ["Rh", "12d", 0.25, 0, 0.5], ["Sn", "12e", 0.3176, 0, 0]], "relaxed_in": "r²SCAN", "starting_structure": "a guess, made by putting other elements into another crystal's structure, and relaxing or resizing it with learned potentials"}, "ground_state": {"method": "r²SCAN", "program": "dft", "energy_above_hull_meV_per_atom": 0, "magnetic_order": "none"}, "notes_on_the_results": {"notes": ["The values aren't for the structure given, but for the one to which it relaxes again in PBEsol without spin–orbit coupling, where its volume is 2.5% smaller.", "The density of states is averaged over much less than 0.1 eV, and a mean over that range differs from it.", "In μΩ cm, the resistivity is 1207 times the transport coupling, λ_tr, over the square of the plasma energy in eV, times 0.97 for how fully 300 K excites the phonons, and times 0.82 for the rest: the current favours the states that scatter least, and the bands change within kT of the Fermi level. The rise with temperature and the value at 77 K are by Ziman's formula, which at 77 K lay 10 to 80% above the full Boltzmann equation in our tests.", "The mean free path isn't scaled to the converged plasma energy, and its convergence with the mesh for the Fermi surface wasn't checked. With an eighth of the points on the mesh for the Fermi surface, the resistivity comes out within 1%, and the wire's differs by under 1%. The density of states on the mesh for the Fermi surface is 7% above the converged one, so λ is probably about as much too high. The figure that is given for the states at the Fermi level is the converged one, and not the mesh's. There were 2 runs, in which the phonons' mesh, the k-points and the Fermi surface's mesh stood for supercells of the following widths. At 15, 30 and 90 Å, the Fermi surface wasn't well resolved, and λ was 0.33. The run at 15, 30 and 120 Å gave this result. The phonons' own mesh wasn't refined."]}, "run_times": {"this_property": ["PBEsol single point, 2 runs (17 atoms): 5 s (3×3×3 k-mesh) and 13 s (7×7×7 k-mesh) on 4 vCPUs (Intel Xeon).", "PBEsol relaxation (17 atoms, 5×5×5 k-mesh, 5 steps): 15 s on 4 vCPUs (Intel Xeon).", "PBEsol+SOC DFPT electron–phonon coupling with its ground state, Boltzmann resistivity and Eliashberg equations, 2 runs (17 atoms, 4×4×4 k-mesh, 2×2×2 q-mesh): 60 min (16×16×16 fine k- and q-mesh) and 61 min (12×12×12 fine k- and q-mesh) on 60 vCPUs (Intel Xeon).", "Together these used 121 vCPU-hours."]}}